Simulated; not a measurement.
{"formula": "Bi6SeO12", "space_group": "R-3", "property": "point defect", "of": {"defect": "O vacancy", "site": ["O", "18f", 0.0363, 0.161, 0.8894]}, "method": {"name": "r²SCAN supercell at one k-point, searched from several starting structures in PBEsol, corrected for its size, and set against HSE06's band edges", "program": "VASP 6.6.1, with our DFT code for the band edges and the permittivity, and pydefect 0.10.1 for the correction", "known_error": "Seven anion vacancies' levels were 0.6 eV from measured ones on average; formation energies were 0.5 eV off for Schottky and Frenkel pairs, nearly all in halides, and a like calculation of neutral oxygen vacancies was 0.8 eV off."}, "notes": ["In such a compound of Bi, HSE06's gap may be too wide as well as too narrow, and the levels' depths err with it. The edges' error also passes into the formation energies of charged states, and of those with a shallow or localised carrier.", "The remaining notes are on the crystal's structure and ground state.", "With spin–orbit coupling a gap in r²SCAN is usually too narrow, so it needn't be nearer the real one than the gap without."], "caution": "Some of these results are doubtful; see the notes after them.", "structure": {"cell": {"a": 10.412, "c": 9.186}, "sites": [["Bi", "18f", 0.0471, 0.2372, 0.6597], ["Se", "3a", 0, 0, 0], ["O", "18f", 0.0363, 0.161, 0.8894], ["O", "18f", 0.0399, 0.203, 0.3922]], "relaxed_in": "r²SCAN", "starting_structure": "a calculated one from the Alexandria database"}, "values": {"host_band_gap_eV": 3.03, "stable_charges": [2, 0], "further_charges_may_be_stable": true, "transition_levels": [{"charges": "+2/0", "above_valence_band_eV": 1.17, "below_conduction_band_eV": 1.86}], "formation_energy_with_fermi_level_at_valence_band_top_eV": {"+2": -2.22, "+1": -0.51, "0": 0.11}, "formation_energy_with_fermi_level_in_mid_gap_eV": 0.11, "growth_for_these_energies": {"chemical_potentials_from_elements_at_0_K_eV": {"O": -0.62}, "in_equilibrium_with": ["the phases into which the crystal would decompose, in its place", "solid Bi₁₀O₁₂(SeO₄)₃ (structure by analogy)", "solid Bi₁₄O₂₀(SeO₄) (structure by analogy)", "solid Bi₂O₂(SeO₃) from the Materials Project"]}}, "ground_state": {"method": "r²SCAN", "program": "our DFT code", "energy_above_hull_meV_per_atom": 103, "magnetic_order": "none"}, "notes_on_the_results": {"notes": ["Charges from +2 to 0 were calculated, in a supercell of 76 atoms whose images lie 10.4 Å apart. There, at one mean-value k-point, away from Γ, VASP relaxed six defect structures with PBEsol, and then, with r²SCAN, the best at each charge that the defect held. A relaxation stops, often at its first step in the second functional, once it is predicted to gain under 4 meV more in the first or 8 meV in the second, and that gain is counted. One that runs out of steps may have up to 50 meV left. The size correction (after Kumagai and Oba) uses a static permittivity of 25 to 46 by axis. Of two sites it is on the one that is lowest at a charge of +2, by 0.49 eV in PBEsol. Its other charges were started only there, and on another site its levels may differ.", "Aligned by the mean electrostatic potential, HSE06's valence-band top lies 0.47 eV below r²SCAN's, and its conduction-band bottom 0.30 eV above r²SCAN's, whose gap is 2.25 eV with the supercell's settings. These values leave out spin–orbit coupling, which narrows the ground state's gap by 0.13 eV. Unless it is said below, a deep level stays put while those edges move, so its depth changes by that edge's shift.", "The level (+2/0) takes more than one electron at once (negative U), and there the charge +1 lies 0.54 eV higher.", "At a charge of +2, its nearest Se (at first 1.83 Å away) moves about 0.25 Å outwards. At a charge of 0, its nearest Se (at first 1.83 Å away) moves about 0.15 Å outwards.", "By these energies the crystal can't form from O₂ at 1000 K and 1 bar (−1.10 eV for O), so, of the growths that its competing phases allow, the one that needs the least of that gas is taken, whether or not it is the best. These energies put the crystal 103 meV per atom above its competing phases of other formulas, so it is taken as level with them, which narrows the chemical potentials' range or fixes them.", "No run was made at a negative charge, since the search stops where PBEsol shows no level of the defect's own for more electrons, so such a state isn't ruled out.", "With the Fermi level less than 1.11 eV above the valence-band top its energy is below zero, so it would form until it had pushed the Fermi level back. No growth is in equilibrium with so unstable a crystal. Its own atoms' chemical potentials are on average 0.10 eV higher than those that are used, and one element's may be many times that, which would shift the formation energies, but not the levels.", "The remaining notes are on the crystal's structure and ground state.", "Without spin–orbit coupling, a wide gap in r²SCAN of an oxide of Bi is typically within about 10% of the measured edge of absorption."]}, "run_times": {"this_property": ["Our DFT code, r²SCAN single point, 2 runs (19 atoms): 24 s (54 k-points) and 31 s (144 k-points) on 4 vCPUs.", "Our DFT code, HSE06 single point with band energies (19 atoms, 54 k-points, bands at 2 k-points): 99 s on 16 vCPUs (AMD EPYC).", "Our DFT code, r²SCAN single point with band energies (19 atoms, 80 k-points, bands at 4 k-points): 16 s on 4 vCPUs (Intel Xeon 6975P-C).", "Our DFT code, r²SCAN DFPT Γ-point phonons, permittivity and Born charges with their ground state (19 atoms, 4×4×4 k-mesh, further k-points of its own for the field's response): 3.6 min on 4 vCPUs (Intel Xeon 6975P-C).", "pydefect, finite-size charge corrections, 7 runs: 2 to 3 s each on 4 vCPUs (AMD EPYC), summing to 17 s.", "Its runs, timed or not, include those on the perfect crystal, and any on an element, but not those behind its hull of competing phases."]}}